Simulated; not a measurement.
{"formula": "Sr2ZnAl2", "space_group": "Immm", "property": "Bader charges", "method": {"name": "r²SCAN, with Bader's analysis of the density", "program": "our DFT code", "known_error": "In our tests on over 100 crystals, our DFT code's and VASP's mean charges of an element differed by 0.01 e in the median, and by about 0.3 e at most, in perchlorates, where our DFT code's match a calculation with all the electrons."}, "notes": ["A Bader charge is not an oxidation state: in a salt it's usually smaller, and in an alloy it also counts how the atoms share the space.", "Our own script averages the atoms' charges, and gives any maximum of the density on a bond between two like atoms of a non-metal or metalloid to those atoms.", "Electrons between the atoms, as in an electride, count as an atom's unless the density has a maximum there."], "structure": {"cell": {"a": 4.528, "b": 5.696, "c": 10.476}, "sites": [["Sr", "4i", 0, 0, 0.3039], ["Zn", "2b", 0, 0.5, 0.5], ["Al", "4g", 0, 0.2475, 0]], "relaxed_in": "r²SCAN", "starting_structure": "a calculated one from the Alexandria database"}, "values": {"mean_charges_e": {"Sr": 1.24, "Zn": -1.31, "Al": -0.58}, "mean_basin_volumes_Å3": {"Sr": 22.3, "Zn": 31.7, "Al": 29.4}}, "ground_state": {"method": "r²SCAN", "program": "our DFT code", "energy_above_hull_meV_per_atom": 71, "magnetic_order": "none"}, "run_times": {"this_property": ["Our DFT code, r²SCAN single point with Bader charges (5 atoms, 768 k-points): 23 s on 4 vCPUs (Intel Xeon)."]}}